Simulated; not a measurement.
{"formula": "SrIrTeO6", "space_group": "P312", "property": "surface energy and band edges", "of": {"face": "(1 0 -1 1)", "terminations": ["O, with O at 0.12 Å and Te at 0.56 Å beneath it as cut", "2 O, with Ir at 0.56 Å beneath it as cut"]}, "method": {"name": "r²SCAN on a slab, with HSE06 for the band edges that are marked so", "program": "dft", "known_error": "Magnets with a gap are untested, and on ten faces of other crystals ionisation energies were on average 0.8 eV too low in r²SCAN and 0.4 eV off in HSE06, and up to 1.7 and 1.1 too low."}, "notes": ["The slab was started in the crystal's magnetic order, and no other was tried at the face.", "The band edges given are the crystal's own.", "The surface stress is rough: in our test on one face of a metal, it went from 0.8 to 1.9 N/m with the mesh and the thickness.", "The moments are sizes, for each element's outermost atoms, however deep those lie. Each is within a sphere whose radius is about 0.4 of its atom's shortest bond, so a change in that bond at the face changes the value by that alone.", "The cut breaks 5.4 Sr–O (2.51 to 2.56 Å), 2.7 Ir–O (2.03 Å) and 2.7 Te–O (1.94 Å) bonds per nm², for the two new faces together.", "The slab's two sides differ, so its energy and stress are their means, and any pair of numbers is in the order of the terminations.", "The slab's atoms weren't shaken in DFT, so any distortion that orders the orbitals at the face may have been missed. In our tests with a U on six faces whose ions have a choice of orbitals, shaking lowered two surface energies, by 12 and 23%.", "The slab is bare and stoichiometric. A learned potential (PET-OMat) chose its cut and starting positions, from which r²SCAN relaxed it, with its middle held. A reconstruction may have been missed.", "The values leave out spin–orbit coupling.", "The remaining notes are on the crystal's structure and ground state.", "The magnetic orders were compared without spin–orbit coupling, which is strong on Ir, and can change which is lowest.", "r²SCAN can choose the wrong magnetic order, or give one to a crystal that really has none."], "caution": "Some of these results are doubtful; see the notes after them.", "values": {"mean_surface_energy_J_per_m2": 0.9, "ionisation_energy_eV": [5.44, 5.03], "electron_affinity_eV": [5.01, 4.6], "ionisation_energy_hse06_eV": [6.5, 6.13], "electron_affinity_hse06_eV": [4.75, 4.37], "work_function_eV": [5.17, 4.76], "mean_tensile_surface_stress_averaged_over_directions_N_per_m": 0.9, "outer_atoms_move_out_from_slab_middle_A": [{"O": 0.03}, {"O": -0.06}], "moment_within_spheres_of_topmost_atoms_μB": [{"Ir": 0.3}, {"Ir": 0.58}], "their_moment_within_spheres_in_the_crystal_μB": [{"Ir": 0.46}, {"Ir": 0.46}]}, "structure": {"cell": {"a": 5.256, "c": 5.368}, "sites": [["Sr", "1a", 0, 0, 0], ["Ir", "1d", "1/3", "2/3", 0.5], ["Te", "1f", "2/3", "1/3", 0.5], ["O", "6l", 0.3753, 0.0071, 0.7008]], "relaxed_in": "r²SCAN", "starting_structure": "a calculated one, made by putting other elements into a structure from the Materials Project or the Crystallography Open Database and relaxing it with the learned potential PET-OMat", "slab": {"atoms": 90, "thickness_A": 17.2, "surface_cell": {"a": 5.32, "b": 14.01, "gamma": 90.6}}}, "ground_state": {"method": "r²SCAN", "program": "dft", "energy_above_hull_meV_per_atom": 28, "magnetic_order": "antiferromagnetic", "kind_of_order_is_decided_in_this_method": false}, "notes_on_the_results": {"notes": ["The slab has no gap. That may be because its faces have states of their own or charge passes between them, but also because its d or f electrons have filled other orbitals than in the crystal, so all its values are doubtful.", "HSE06 was run on a mesh that is coarse for a slab with no gap, so its band edges are less sure.", "The surface stress isn't converged with thickness: a thinner slab gives 0.6 N/m.", "The remaining notes are on the crystal's structure and ground state.", "The magnetic order is undecided, since the lowest states are too close to rank with confidence.", "A distortion to a lower symmetry strains the crystal by up to 1.5% and shifts atoms by up to 0.05 Å, which is averaged out in the structure that is given.", "Without a U, the gap in r²SCAN of a compound with moments on an open d shell can be several times too narrow."]}, "run_times": {"this_property": ["The learned potential PET-OMat, first guess at the structure, which DFT may not use (18 atoms): 9 s on 4 vCPUs (AMD EPYC).", "The learned potential PET-OMat, screening and relaxations of candidate slabs, 5 runs: from 63 s (at most 96 atoms, 1 face) to 4.6 min (at most 96 atoms, 8 faces) on 16 vCPUs, summing to 13 min.", "r²SCAN single point, 22 runs (spin-polarised): from 23 s (18 atoms, 120 k-points) to 14 min (90 atoms, 44 k-points, cell with vacuum) on 16 vCPUs, summing to 73 min.", "r²SCAN relaxation in a fixed cell, 11 runs (spin-polarised, cell with vacuum): from 78 s (54 atoms, 15 k-points, 7 steps) to 12 min (90 atoms, 21 k-points, 8 steps) on 16 vCPUs, summing to 51 min.", "HSE06 single point with band energies (18 atoms, 30 k-points, bands at 4 k-points, spin-polarised): 51 s on 16 vCPUs (AMD EPYC).", "r²SCAN single point with band energies (18 atoms, 30 k-points, bands at 1 k-point, spin-polarised): 18 s on 4 vCPUs (AMD EPYC).", "r²SCAN single point with band energies, 3 runs (spin-polarised): from 16 s (18 atoms, 75 k-points, bands at 1 k-point) to 8.3 min (72 atoms, 77 k-points, bands at 22 k-points, cell with vacuum) on 16 vCPUs, summing to 13 min.", "HSE06 single point, 4 runs (spin-polarised, cell with vacuum): from 4.4 min (36 atoms, 12 k-points) to 9.2 min (54 atoms, 8 k-points) on 16 vCPUs (AMD EPYC), summing to 26 min.", "Together these used 47 vCPU-hours.", "These runs were for 4 cuts of its faces together."]}}